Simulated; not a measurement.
{"formula": "Ba4NdMn3O12", "space_group": "R-3m", "property": "lattice thermal conductivity", "of": {"temperature_K": 300}, "method": {"name": "the phonons' Boltzmann equation with three-phonon, four-phonon and isotope scattering but none by electrons or spins, and wave-like tunnelling between branches, on forces from r²SCAN+U", "program": "Our DFT code, phono3py 4.13 and FourPhonon 1.3, with our own scripts for the force constants", "known_error": "In our test on six metals, against the lattice's part in published calculations that have the electrons' scattering, three came within 15% and three were about 2 to 4 times too high, and four carbides and nitrides that we checked for their high values were 4 to 9 times too high."}, "notes": ["The crystal is taken as perfectly ordered, and any mixing of its elements on one kind of site, as in a solid solution, would usually lower the conductivity, and greatly if their masses differ widely.", "The conductivity is a mean over directions, for the perfect lattice as it is at 0 K, whether or not that survives to this temperature.", "The force constants were fitted to the forces in 70 randomly displaced supercells, without the long-range forces of Born charges, which need a gap.", "The forces are those of the ferromagnetic state that was calculated, at 0 K. Heat that the spins carry is left out, and so is their scattering of phonons. That scattering would lower the lattice's part, above all where the spins are disordered.", "The strongest bonds set the cubic forces' share, which says little of a loosely held atom.", "The carriers' medians are weighted by the heat that each mode carries, and that of the free path needn't be the product of the other two. These medians follow whichever modes still carry the heat, so more scattering can raise them.", "Branches are counted from the lowest at each wavevector.", "The phonons' mesh has 441 wavevectors, and a listed mode's share of the heat is that of all its equivalent wavevectors together. The modes nearest Γ also stand for the longer waves that the mesh misses, so their shares, and those of the lowest frequencies, depend on the mesh. The four-phonon rates are sampled at random, so the lifetime and share of a mode that is scattered mostly that way can be far off.", "Tunnelling between branches is in the conductivity, and is left out of the shares of the heat and of the medians.", "The 4f levels of Nd, which scatter phonons and hold heat in a real crystal, are left out.", "An element's sites are numbered in the order in which the structure lists them.", "The heat capacity and the diffusivity too are the vibrations' alone.", "The supercells' electrons are smeared by 0.2 eV, which weakens any anomaly that comes from the Fermi surface.", "Wavevectors q are in the reciprocal axes of the conventional cell.", "Our tests of these vibrations against measurement had no crystal with a partly filled 4f shell in the core.", "The remaining notes are on the crystal's structure and ground state.", "Nd is calculated as trivalent, with its 4f electrons held in the core, so their moment and levels are left out. Its PAW file is pslibrary's, regenerated with an added f projector that was set by agreement with VASP.", "r²SCAN+U can choose the wrong magnetic order, or give one to a crystal that really has none."], "caution": "Some of these results are doubtful; see the notes after them.", "structure": {"cell": {"a": 5.832, "c": 29.339}, "sites": [["Ba", "6c", 0, 0, 0.1309], ["Ba", "6c", 0, 0, 0.2769], ["Nd", "3a", 0, 0, 0], ["Mn", "3b", 0, 0, 0.5], ["Mn", "6c", 0, 0, 0.4127], ["O", "18h", 0.1458, 0.8542, 0.4592], ["O", "18h", 0.1545, 0.8455, 0.6184]], "relaxed_in": "r²SCAN+U (U = 1.7 eV on Mn)", "starting_structure": "a calculated one from the Materials Project"}, "values": {"conductivity_W_per_m_K": 1.2, "conductivity_by_axis_W_per_m_K": {"a": 1.1, "b": 1.1, "c": 1.4}, "isotopically_pure_conductivity_W_per_m_K": 1.2, "conductivity_in_100_nm_grains_W_per_m_K": 1.2, "conductivity_by_axis_within_one_100_nm_grain_W_per_m_K": {"a": 1.1, "b": 1.1, "c": 1.3}, "frequency_below_which_heat_is_carried_in_100_nm_grains_cm-1": {"50%": 87, "90%": 323}, "percent_of_heat_by_the_lowest_three_branches_in_100_nm_grains": 37, "lattice_thermal_diffusivity_mm2_per_s": 0.51, "isochoric_heat_capacity_MJ_per_m3_K": 2.36, "heat_carriers": {"median_free_path_nm": 1.8, "median_speed_km_per_s": 1.9, "median_lifetime_ps": 1.2, "percent_of_heat_capacity_that_carries_half_the_heat": 4.9}, "frequency_below_which_heat_is_carried_cm-1": {"50%": 79, "90%": 317}, "percent_of_heat_by_frequency_cm-1": {"0 to 50": 30, "50 to 100": 26, "100 to 150": 16, "150 to 200": 7, "200 to 250": 7, "250 to 300": 3, "300 to 350": 3, "350 to 400": 2, "400 to 450": 2, "over 450": 4}, "percent_of_heat_by_branch": {"1": 13, "2": 17, "3": 10, "4": 6, "5": 2, "6": 2, "7 to 60": 50}, "modes_that_carry_the_most_heat": [{"branch": 2, "at": "q = (1/7, 0, 0)", "equivalent_wavevectors": 6, "frequency_cm-1": 28, "speed_km_per_s": 2.8, "lifetime_ps": 8.6, "percent_of_heat": 3.6}, {"branch": 3, "at": "q = (0, 0, 1/3)", "equivalent_wavevectors": 2, "frequency_cm-1": 21, "speed_km_per_s": 5.1, "lifetime_ps": 20, "percent_of_heat": 3.0}, {"branch": 4, "at": "q = (0, 1/7, 1/3)", "equivalent_wavevectors": 6, "frequency_cm-1": 50, "speed_km_per_s": 4.2, "lifetime_ps": 3.0, "percent_of_heat": 2.4}, {"branch": 3, "at": "q = (1/7, 0, 0)", "equivalent_wavevectors": 6, "frequency_cm-1": 48, "speed_km_per_s": 4.2, "lifetime_ps": 2.4, "percent_of_heat": 2.2}, {"branch": 2, "at": "q = (0, 1/7, 1/3)", "equivalent_wavevectors": 6, "frequency_cm-1": 29, "speed_km_per_s": 2.8, "lifetime_ps": 5.8, "percent_of_heat": 2.0}, {"branch": 3, "at": "q = (1/7, 0, 1/3)", "equivalent_wavevectors": 6, "frequency_cm-1": 49, "speed_km_per_s": 4.0, "lifetime_ps": 2.0, "percent_of_heat": 1.5}, {"branch": 2, "at": "q = (1/7, 0, 1/3)", "equivalent_wavevectors": 6, "frequency_cm-1": 30, "speed_km_per_s": 2.9, "lifetime_ps": 3.8, "percent_of_heat": 1.5}, {"branch": 4, "at": "q = (0, 1/7, 2/3)", "equivalent_wavevectors": 6, "frequency_cm-1": 56, "speed_km_per_s": 3.8, "lifetime_ps": 2.5, "percent_of_heat": 1.2}], "heat_capacity_weighted_anharmonic_linewidth_percent_of_frequency": 4.4, "cubic_forces_at_classical_thermal_displacements_percent_of_harmonic": 16, "four_phonon_percent_of_heat_carrying_phonons_scattering": 21, "tunnelling_percent_of_conductivity": 32}, "ground_state": {"method": "r²SCAN+U", "program": "our DFT code", "energy_above_hull_meV_per_atom": 39, "magnetic_order_without_4f_moments": "ferromagnetic", "kind_of_order_is_decided_in_this_method": false}, "notes_on_the_results": {"notes": ["In r²SCAN+U the crystal has no gap, or one of under 0.1 eV. Heat that electrons carry, which is most of a good metal's, is left out, and so is their scattering of phonons. In our test, InAs, InSb and black phosphorus, whose calculated gaps are under 0.1 eV, came within 13% of their measured conductivities. Cu, TiC and θ-TaN came within 15% of the lattice's part in published calculations that have that scattering, but W was 4 times as high. Al was about 2 to 3.5 times as high as published even without it. TiN, HfN, TaC and NbC, which were checked for their high values, were 4 to 9 times as high as published lattice parts.", "The conductivity would be 23% higher without four-phonon scattering, and 1% lower in the relaxation-time approximation.", "Our own correction for the longest sound waves, which phono3py's mesh samples poorly, gives 5% of the conductivity.", "The grains' walls are taken to scatter every phonon. The conductivity in grains includes 0.39 W/(m K) of tunnelling, which was calculated again with the walls' scattering added to the modes' widths. The values by axis within one grain include tunnelling.", "Tunnelling isn't calculated again for the mean values without four-phonon scattering and with one isotope of each element, but is held at 0.39 W/(m K).", "By the fitted force constants, the lowest optical mode at Γ is 41 cm⁻¹, with 64% of its kinetic energy on O (61% on O2), 24% on Ba (20% on Ba2) and 11% on Mn (11% on Mn2); and the lowest mode of the waves that double the cell, at q = (0, 0, 3/2), is 33 cm⁻¹, moving the atoms mostly perpendicular to c, with 34% of its kinetic energy on Ba (29% on Ba2), 31% on O (26% on O2), 21% on Nd and 15% on Mn (15% on Mn2). Under 40 cm⁻¹ the fit can be off by tens of cm⁻¹, and can hide a weak instability. A mode can be low because its atoms are heavy, so these shares needn't show which atom is held most loosely.", "At 300 K its phonons are strongly damped. Heat then also shifts their frequencies, which is left out, and can change the value by a third or more.", "A separate calculation of its harmonic spectrum, by frozen waves, found no imaginary mode at its own wavevectors.", "The remaining notes are on the crystal's structure and ground state.", "The magnetic order is undecided, since the lowest states are too close to rank with confidence.", "The ground state's Fermi level lies about 0.1 eV below a gap of about 2.7 eV, with 1 hole between them for every 20 atoms. A functional without exact exchange, or a high symmetry, can spread out a carrier that the real crystal traps.", "The crystal comes out as a metal with its U, which suits insulators: a U favours moments, and an order of charges or orbitals that would open a gap can be missed."]}, "run_times": {"this_property": ["Drawing of randomly displaced supercells: 2 s on 4 vCPUs (AMD EPYC).", "Our DFT code, r²SCAN+U single point, 74 runs (spin-polarised): from 63 s (60 atoms, 20 k-points) to 8.1 min (100 atoms, 48 k-points) on 16 vCPUs, summing to 3.3 h.", "phono3py and FourPhonon, phonon Boltzmann transport with three-phonon scattering and randomly sampled four-phonon processes, after a fit of force constants to given forces (20 atoms, 441 three-phonon q-points): 9.0 min on 16 vCPUs (AMD EPYC).", "Together these used 56 vCPU-hours."]}}